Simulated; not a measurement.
{"formula": "C15H16Br2Cl2O4V", "space_group": "P2/c", "property": "magnetic ground state among collinear orders", "method": {"name": "r²SCAN+rVV10", "program": "dft", "known_error": "On insulators without a U in our tests, it told rightly whether a magnet has a net moment or is an antiferromagnet in 124 of 135, missed measured ordered moments by 0.4 μB on average, and gave an order to 9 of 22 that really have none. Its competing phases and elements may have used any of our builds. Put on one zero, their energies agreed within 0.13 meV per atom in nine of ten, but about one magnetic run in fifty ended in another state."}, "notes": ["The moments are spins alone, and a site's is that within a sphere whose radius is about 0.4 of its atom's shortest bond.", "Without a U, the gap in r²SCAN+rVV10 of a compound with moments on an open d shell can be several times too narrow."], "caution": "Some of these results are doubtful; see the notes after them.", "structure": {"cell": {"a": 10.587, "b": 6.886, "c": 11.921, "beta": 99.54}, "sites": [["V", "2e", 0, 0.0583, 0.25], ["H", "4g", 0.0767, 0.3419, 0.6857], ["H", "4g", 0.1381, 0.243, 0.9069], ["H", "4g", 0.1378, 0.0451, 0.5608], ["H", "4g", 0.2539, 0.1065, 0.4164], ["H", "4g", 0.2968, 0.4181, 0.5744], ["H", "4g", 0.3366, 0.4383, 0.9612], ["H", "4g", 0.4446, 0.4495, 0.0943], ["H", "4g", 0.415, 0.3188, 0.7497], ["C", "2f", 0.5, 0.7698, 0.25], ["C", "4g", 0.1212, 0.2073, 0.718], ["C", "4g", 0.1546, 0.1559, 0.8353], ["C", "4g", 0.1547, 0.0527, 0.6523], ["C", "4g", 0.2132, 0.0932, 0.2285], ["C", "4g", 0.2142, 0.0268, 0.341], ["C", "4g", 0.2747, 0.2736, 0.1995], ["C", "4g", 0.3445, 0.45, 0.053], ["O", "4g", 0.2806, 0.2823, 0.0887], ["O", "4g", 0.3191, 0.3952, 0.2689], ["Br", "4g", 0.0275, 0.3259, 0.3987], ["Cl", "4g", 0.4777, 0.0859, 0.6245]], "relaxed_in": "r²SCAN+rVV10", "starting_structure": "a measured one from the Crystallography Open Database"}, "values": {"magnetic_order": "antiferromagnetic", "kind_of_order_is_decided_in_this_method": false, "net_moment_μB_per_formula_unit": 0.0, "site_moments_μB": {"V": [0.98, -0.98]}, "list_of_orders": [{"order": "spins opposed in none of the V–V pairs at 6.01 Å, all at 6.89 Å and all at 10.59 Å", "energy_meV_per_magnetic_atom": -0.5}, {"order": "spins opposed in none of the V–V pairs at 6.01 Å, all at 6.89 Å and none at 10.59 Å", "energy_meV_per_magnetic_atom": -0.5}, {"order": "spins opposed in all of the V–V pairs at 6.01 Å, none at 6.89 Å and all at 10.59 Å", "energy_meV_per_magnetic_atom": -0.3}, {"order": "the ground state's order (spins opposed in all of the V–V pairs at 6.01 Å, none at 6.89 Å and none at 10.59 Å)", "energy_meV_per_magnetic_atom": -0.3}, {"order": "parallel spins", "energy_meV_per_magnetic_atom": 0}]}, "ground_state": {"method": "r²SCAN+rVV10", "program": "dft", "energy_above_hull_meV_per_atom": 239}, "notes_on_the_results": {"notes": ["By their coarse meshes of k-points, the list's energies can be several meV off.", "The lowest orders that were compared lie within 1 meV per magnetic atom of each other, so in this method the crystal would order only below about 10 K, if at all, unless other pairs of spins couple more strongly.", "The magnetic order is undecided, since the lowest states are too close to rank with confidence. One of them has a net moment of 1.0 μB per formula unit, and the values are for another. Spins are opposed in all of the V–V pairs at 6.01 Å and in none at 6.89 Å. The spins form alternating (001) layers, 5.9 Å apart. With its spins parallel, the net moment is 1.00 μB per formula unit, which counts the spin outside the spheres too.", "This is the lowest state found from 13 collinear starts. The list's distances and energies, per V, are from rougher runs with fewer k-points, on the structure relaxed from parallel spins. With the full k-points, and relaxed only where that promised a gain, this state lies 0.3 meV per V below parallel spins. Relaxing this order promised next to no gain, so its structure is the one to which the parallel start relaxed. The order that is lowest in the list has no final run to set against this one, so the pattern of the opposed spins is in doubt. The gap depends on the order: in r²SCAN+rVV10 and on the same k-points, another state, with a net moment of 1.0 μB per formula unit, has a gap that is 0.08 eV narrower. The list leaves out further states, from −0.3 up."]}}